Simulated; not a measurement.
{"material": "amorphous Sb₄₄S₅₆", "nominal_atomic_percent": {"S": 56.0, "Sb": 44.0}, "how_its_cells_were_made": "A learned potential (a NEP) cooled 6 melts of about 100 atoms (starting temperature 1200 K) at 0.7 K/ps, under 0.3 GPa, and another, PET-MAD, annealed them. VASP, in r²SCAN+rVV10 without spin, then relaxed each glass's atoms and volume at 0 K. The melts were cooled under a load, which was chosen to bring six trial glasses near their measured densities. So fast a quench leaves more disorder than a real glass has, and the composition may really crystallise or unmix.", "cell": "Number 3 of 6. One cell's values scatter about the glass's.", "atoms_in_the_cell": {"S": 56, "Sb": 44}, "structure": {"method": "A learned potential's quench, last relaxed in r²SCAN+rVV10 by our DFT code.", "cubic_cell_side_angstrom": 14.142, "positions_angstrom": {"S": [[3.04, 12.85, 10.8], [4.93, 12.86, 0.11], [9.81, 3.24, 0.02], [3.19, 3.76, 5.66], [4.88, 11.79, 6.07], [13.28, 13.96, 7.38], [10.43, 13.53, 5.05], [11.8, 12.25, 13.33], [13.54, 6.48, 10.0], [7.5, 1.3, 5.61], [6.77, 2.1, 12.69], [11.34, 11.99, 9.3], [7.42, 7.94, 2.04], [4.67, 9.05, 4.17], [7.37, 0.63, 2.12], [2.45, 11.56, 2.83], [2.95, 3.87, 2.17], [6.61, 6.42, 5.14], [13.22, 10.59, 5.93], [0.56, 5.82, 3.98], [4.36, 0.46, 4.09], [10.52, 8.33, 10.45], [4.65, 6.61, 7.71], [12.6, 8.29, 13.27], [12.23, 0.99, 1.44], [7.96, 10.84, 8.8], [7.98, 5.22, 11.18], [4.78, 7.06, 11.24], [13.5, 9.44, 2.54], [8.82, 13.59, 10.99], [0.93, 13.96, 13.36], [8.63, 4.59, 3.07], [7.8, 2.24, 9.1], [7.85, 11.39, 1.87], [9.52, 6.79, 13.89], [11.48, 6.68, 2.29], [8.06, 9.97, 5.15], [13.0, 2.1, 4.75], [3.26, 2.43, 13.14], [10.72, 4.66, 9.12], [4.44, 9.94, 9.41], [12.67, 4.7, 13.98], [0.6, 10.65, 9.68], [8.85, 7.42, 7.5], [14.04, 3.88, 7.55], [2.63, 8.01, 1.81], [7.11, 9.62, 13.04], [1.59, 5.39, 12.79], [2.96, 4.04, 9.41], [2.22, 9.24, 7.02], [3.35, 10.0, 12.92], [4.42, 1.06, 7.91], [1.01, 1.1, 9.68], [11.19, 5.06, 5.28], [12.02, 1.26, 11.82], [1.34, 0.7, 2.55]], "Sb": [[4.99, 8.89, 0.22], [2.5, 6.12, 5.57], [13.96, 13.35, 1.31], [11.02, 4.21, 2.03], [5.19, 11.18, 2.1], [3.93, 4.83, 13.32], [12.05, 8.9, 4.45], [3.39, 1.45, 10.14], [4.85, 11.52, 11.77], [7.26, 6.04, 13.4], [11.27, 7.01, 8.52], [14.06, 9.2, 7.83], [0.66, 3.09, 13.18], [7.97, 13.06, 7.35], [13.18, 6.46, 5.78], [4.34, 6.73, 3.3], [11.31, 2.88, 6.43], [9.52, 9.68, 7.09], [7.22, 3.4, 0.68], [0.85, 1.6, 7.23], [5.26, 4.7, 10.7], [6.4, 0.25, 9.39], [13.57, 6.82, 0.87], [2.65, 11.43, 8.51], [0.64, 3.01, 1.98], [10.7, 0.41, 13.73], [8.74, 2.84, 11.42], [9.6, 11.2, 10.79], [13.09, 4.12, 9.82], [13.36, 13.29, 11.69], [4.27, 2.01, 1.25], [8.72, 6.89, 3.92], [6.14, 8.69, 6.15], [6.53, 13.46, 4.21], [11.37, 6.57, 12.07], [7.42, 13.21, 0.26], [8.9, 9.26, 0.55], [12.86, 13.79, 4.93], [2.99, 12.83, 5.07], [10.16, 0.04, 8.95], [3.2, 7.74, 9.4], [1.62, 9.32, 3.63], [9.6, 1.66, 4.36], [4.69, 3.99, 7.6]]}}, "density": {"method": "The volume that VASP's r²SCAN+rVV10 gave after the learned potential's quench.", "known_error": "It was about 4% under the measured density in 32 chalcogenide glasses and films.", "g_per_cm3": 4.2}, "thermal_conductivity": {"method": "Calculated by the harmonic theory of Allen and Feldman, in r²SCAN+rVV10 without spin, by our plane-wave PAW DFT code. That relaxed the cell's atoms again at its volume, to 0.003 eV/Å, and found its force constants by perturbation theory, at 300 eV and Γ. They were interpolated to 4×4×4 wavevectors, with the long-ranged forces of the Born charges. A mode's diffusivity sums its couplings to the others by the heat flux, and we gave that sum's delta function a Gaussian's standard deviation of 0.46 meV, which is four spacings of the lower half of the modes. The modes have Bose–Einstein statistics, and the structure is frozen at every temperature. Anharmonicity, the long free paths of sound waves, any electrons' heat and a film's interfaces are left out.", "known_error": "It usually reads low, and it failed its check on changes. For about 35 chalcogenide glasses and films at room temperature, it gave a median of about 0.75 of the measured value, and 0.6 to 1.15 for eight in ten. Most bulk selenides read about 0.7, as did Ge₂Sb₂Te₅, the best-measured film, while one laboratory's films and two Te-rich glasses mostly read high. It followed the changes among bulk Ge–Ga–Se glasses, but among like tellurides it did worse than assuming none. Other temperatures are unchecked, and many such glasses soften or crystallise below 600 K.", "at_300_k_w_per_m_k": 0.193, "along_x_y_and_z_at_300_k_w_per_m_k": [0.197, 0.183, 0.197], "by_temperature_w_per_m_k": {"100 K": 0.153, "150 K": 0.173, "200 K": 0.184, "250 K": 0.189, "300 K": 0.193, "400 K": 0.196, "500 K": 0.198, "600 K": 0.199}}, "dielectric_response": {"method": "Perturbation theory in r²SCAN+rVV10 by our DFT code, on one shifted k-point, with the ions' part from the harmonic modes at Γ. One soft mode can dominate that part in a cell.", "known_error": "These weren't checked against measurements, and defect levels in a quenched cell's gap can inflate them. In 99 chalcogenide cells the electronic constant was a median 6% above that of a method in VASP, and the static one 9%. In this cell, the program warned that the k-points may be too few for this response.", "electronic_dielectric_constant": 9.63, "static_dielectric_constant": 28.8, "mean_born_charges_e": {"S": -2.21, "Sb": 2.82}}, "run_times": ["r²SCAN+rVV10 relaxation, perturbation theory with a field and Allen–Feldman sums in our DFT code (100 atoms): 603 s on 16 vCPUs (AMD EPYC)."]}